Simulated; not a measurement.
{"formula": "Ca4ZnO5", "space_group": "I4", "property": "second-order optical susceptibility", "method": {"name": "r²SCAN perturbation theory to third order, for the electrons at low frequency with the ions held", "program": "The DFT code, with our own scripts for the figures over directions", "known_error": "In our tests on 17 crystals with gaps over 1.5 eV in r²SCAN, a main entry was typically 15% from the one measured with infrared light and at worst 3 times it, in NaNO₂, and small entries were far rougher."}, "notes": ["The response has local fields but no excitons, and keeps r²SCAN's own gap, which is about 3.9 eV on its k-mesh, though a mesh can miss the band edges.", "d is half of χ⁽²⁾, in Voigt's notation with x, y and z along a, b and c. Symmetry, and Kleinman's at low frequency, gives the entries that aren't listed, and all change sign in the inverted crystal.", "A powder's d is Kurtz and Perry's root mean square over orientations, which ignores phase matching. The largest d is a size, without its sign.", "Miller's ratio is the powder's d over the cube of the mean linear susceptibility.", "r²SCAN can make the gap of an oxide of Zn far too narrow and the electrons' response too large, as in our tests it made ZnO's d₃₃ three times what Zu et al. (arXiv:2304.14532) measured.", "The remaining notes are on the crystal's structure and ground state.", "The gap in r²SCAN is typically 20 to 30% too narrow, by our tests."], "values": {"powder_d_pm_per_V": 1.39, "largest_d_with_pump_and_harmonic_polarised_alike_pm_per_V": 3.37, "light_polarised_for_that_d": "along c", "d_pm_per_V": {"d33": 3.37, "d31": -0.21}, "refractive_indices_for_light_polarised": {"across c": 1.946, "along c": 1.935}, "miller_ratio_pm_per_V": 0.065}, "structure": {"cell": {"a": 7.385, "c": 4.776}, "sites": [["Ca", "8c", 0.1011, 0.2965, 0], ["Zn", "2a", 0, 0, 0.4659], ["O", "2a", 0, 0, 0.0358], ["O", "8c", 0.0942, 0.2891, 0.5036]], "relaxed_in": "r²SCAN", "starting_structure": "a calculated one from the Alexandria database"}, "ground_state": {"method": "r²SCAN", "program": "dft", "energy_above_hull_meV_per_atom": 61, "magnetic_order": "none"}, "run_times": {"this_property": ["r²SCAN DFPT Raman tensors and χ⁽²⁾ with their ground state (10 atoms, 4×4×4 k-mesh, 5×5×5 k-mesh for the density and further k-points of its own for the field's response): 45 s on 16 vCPUs (AMD EPYC)."]}}